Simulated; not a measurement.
{"material": "amorphous SiO₂/largely crystalline HfO₂ with an oxide layer of 75% Ga and 25% Nb", "family": "dipole layers between amorphous silica and largely crystalline hafnia", "design": {"dopant": "Nb", "codopant": "Ga", "share": 75}, "added_cations_1e14_per_cm2": {"Ga": 5.44, "Nb": 1.81}, "method": "Learned potentials made this structure. NEP89 quenched the two films, and PET-MAD relaxed them, and then, with every mass set to 25 u, melted the middle of the stack at 5000 K, held it at 3200 K for 4.5 ps, cooled it to 1400 K in 9 ps and then to 100 K, and relaxed it. r²SCAN at 500 eV (PAW, Γ point, dipole correction) then relaxed it for up to 12 steps, towards 0.12 eV/Å. Atoms tagged 0 stayed where the potentials put them, and those tagged 2 moved as one body. The undoped stacks' and crystalline oxides' values were calculated beforehand in the DFT code, with the same PAW files. A threshold shift is the vacuum step of a blank, which is the same stack with a layer of HfO₂, less this stack's.", "check_against_measurements": "This method missed its check: for six elements, differences between mean shifts were 0.32 V off, where 0.25 was allowed and predicting no change gives 0.44. That supports a large change's direction, and not its size. The other quantities are unchecked. No measured shift was compared for Ga. No measured shift was compared for Nb.", "limits": "There is no silicon channel, gate metal or fixed charge, and the layer was put at the interface by hand. The potentials have no explicit long-range electrostatics. PET-MAD's energies favour large dipoles more than r²SCAN's do, so it probably exaggerates differences between layers. The slab's free faces can set its gap. The melt's height is fixed by an assumed volume for each oxide, which the added thickness mostly repeats.", "note": "This is one small glass. Its step scatters from glass to glass by 0.6 to 1.2 V, depending on the layer, so only the mean of many is a prediction. A state's shares are as the DFT code divides it among the atoms, and another division would give other shares.", "zero_of_the_shifts": "The blank only adds HfO₂ to HfO₂, which should shift nothing, yet its vacuum step lies 0.26 ± 0.05 V from that of the stack with no layer, for an unknown cause. So the zero of these shifts is unsure by about that much, and those from the blank were mostly more negative than the measured ones.", "threshold_shift_of_all_cells_V": {"mean": 0.107, "standard_error": 0.062, "cells": 126, "mean_from_the_stack_with_no_layer": 0.369}, "r2SCAN": {"vacuum_step_hafnia_less_silica_eV": -2.087, "slab_gap_eV": 3.824, "highest_filled_state_shares": {"O": 0.94, "Si": 0.0, "Hf": 0.01, "Ga": 0.04, "Nb": 0.0}, "lowest_empty_state_shares": {"O": 0.45, "Si": 0.0, "Hf": 0.34, "Ga": 0.1, "Nb": 0.1}, "threshold_shift_V": 0.406, "largest_force_left_eV_per_angstrom": 0.119, "dopants": {"Ga": {"effective_coordination_number": 4.13, "oxygen_bond_angstrom": 1.878, "share_of_its_oxygens_on_Si": 0.11, "share_of_its_oxygens_on_Hf": 0.74}, "Nb": {"effective_coordination_number": 3.94, "oxygen_bond_angstrom": 1.846, "share_of_its_oxygens_on_Si": 0.25, "share_of_its_oxygens_on_Hf": 0.5}}, "Si_O_Si_bridges": 44, "oxygens_on_one_Si": 8, "O_O_bonds": 0}, "structure_from_the_learned_potentials": {"cell_angstrom": [10.5, 10.5, 29.0], "elements": "O O Si O O Si O Si Si O O O Si O O O O O O O O O O Si O O O O O Si Si O Si Si O O O O Si O O O O Si Si O Si Si Si O O Si Si O Si O O O Si O O O Si O Si O O Si O O O Si O O Hf O O O Hf O Hf O O O O O O Hf O O Hf O O O O O Hf O Hf O Hf O Hf O Hf Hf O Hf Hf Hf O Hf O O Hf O O Hf O Hf O Hf O O O O O O O O Hf Hf O Hf O O O O Hf O Hf O O O O Ga Ga O O O O Nb Ga O O Ga O O Ga O O Ga O Nb O O", "tags": "1011100100000111101111000110011001011110001000101000001011010010000110101212212112111221121111211222112222122221212121221122122111121112222112121111111111111111111111", "positions_angstrom": [[6.55, 6.381, 10.64], [4.267, 9.809, 8.757], [3.082, 1.268, 12.025], [1.352, 3.409, 15.67], [10.075, 9.477, 11.97], [1.011, 0.326, 6.709], [6.202, 9.382, 6.836], [8.448, 9.71, 11.919], [4.406, 6.244, 7.178], [1.91, 1.123, 5.608], [3.037, 5.492, 7.569], [6.726, 3.792, 5.148], [10.164, 8.204, 6.597], [1.14, 6.465, 9.941], [7.925, 10.361, 13.286], [3.407, 2.777, 12.51], [8.029, 4.723, 11.972], [7.624, 4.59, 7.567], [1.856, 9.456, 10.395], [7.568, 8.423, 11.622], [9.487, 0.804, 15.534], [3.265, 1.037, 10.387], [8.337, 10.475, 7.827], [10.288, 6.881, 9.138], [7.386, 8.302, 8.875], [1.87, 3.995, 9.322], [0.058, 0.848, 10.207], [5.408, 3.419, 7.43], [9.9, 5.67, 8.132], [0.769, 10.328, 11.254], [6.616, 4.87, 11.214], [10.489, 1.35, 7.415], [3.357, 1.663, 6.135], [1.492, 4.993, 10.559], [8.288, 2.269, 6.495], [0.147, 4.445, 11.287], [3.871, 5.12, 14.056], [4.194, 8.075, 14.576], [7.612, 7.522, 10.281], [9.252, 4.658, 5.645], [2.946, 2.609, 7.416], [0.332, 9.541, 5.984], [2.727, 5.107, 11.606], [2.288, 4.052, 7.744], [7.985, 3.82, 6.176], [8.599, 2.178, 9.131], [9.086, 1.476, 10.473], [4.647, 9.438, 7.215], [2.814, 10.307, 9.34], [0.233, 6.815, 5.962], [1.908, 10.267, 7.934], [6.268, 4.406, 8.42], [8.918, 1.454, 7.733], [4.84, 5.424, 5.812], [1.584, 2.367, 16.841], [10.433, 8.205, 8.211], [1.538, 0.78, 12.328], [6.508, 3.891, 9.908], [7.622, 9.087, 7.49], [9.126, 6.975, 10.231], [4.16, 0.255, 6.362], [5.475, 5.844, 8.387], [9.423, 3.918, 12.212], [4.175, 7.852, 6.968], [10.364, 5.351, 6.6], [8.543, 8.26, 6.437], [1.026, 4.237, 6.743], [3.799, 4.387, 12.617], [5.337, 4.524, 12.097], [4.233, 2.712, 5.218], [8.089, 0.243, 10.74], [5.255, 3.833, 5.834], [10.284, 6.31, 15.297], [6.634, 0.728, 23.791], [6.897, 2.491, 19.75], [6.638, 4.227, 23.801], [1.383, 0.726, 23.792], [8.545, 2.344, 18.419], [2.679, 9.468, 23.423], [0.502, 8.943, 17.949], [7.101, 6.165, 19.81], [9.404, 2.476, 22.032], [5.479, 0.725, 20.138], [2.873, 4.306, 19.49], [8.0, 0.772, 20.343], [9.076, 7.728, 23.844], [6.682, 5.974, 21.84], [4.588, 4.231, 18.21], [5.505, 4.048, 20.163], [6.679, 9.478, 21.834], [1.59, 5.925, 19.727], [0.343, 0.676, 20.02], [2.854, 7.49, 19.63], [5.568, 7.869, 20.141], [6.684, 2.484, 21.838], [5.832, 7.764, 16.605], [9.553, 4.288, 18.371], [1.431, 5.972, 21.84], [2.681, 2.472, 23.425], [6.635, 7.729, 23.793], [6.956, 9.604, 19.842], [8.739, 8.577, 15.955], [7.931, 9.474, 23.418], [4.151, 9.47, 22.032], [0.017, 0.726, 22.318], [7.932, 2.474, 23.422], [8.522, 6.506, 17.956], [7.932, 5.975, 23.425], [2.68, 5.97, 23.427], [0.016, 7.725, 22.319], [3.824, 7.722, 23.85], [4.303, 0.698, 18.184], [3.829, 4.22, 23.852], [7.106, 5.973, 15.113], [5.265, 7.722, 22.322], [0.329, 7.73, 20.16], [4.154, 5.972, 22.039], [0.159, 9.738, 16.097], [1.383, 7.722, 23.795], [0.02, 4.225, 22.322], [0.314, 4.144, 20.243], [1.793, 9.344, 19.555], [9.076, 0.722, 23.843], [9.403, 9.476, 22.026], [5.664, 5.93, 18.533], [3.824, 0.717, 23.845], [1.434, 2.482, 21.838], [1.614, 9.357, 14.823], [0.606, 2.82, 18.113], [3.278, 9.376, 18.158], [4.55, 7.741, 18.29], [5.27, 4.224, 22.326], [2.821, 0.804, 19.648], [1.782, 2.563, 19.759], [5.587, 2.4, 18.177], [4.156, 2.474, 22.038], [1.43, 9.473, 21.836], [9.079, 4.223, 23.845], [5.265, 0.722, 22.32], [8.13, 7.879, 20.069], [4.893, 6.21, 15.453], [1.387, 4.224, 23.8], [8.524, 9.707, 18.3], [9.404, 5.975, 22.036], [5.831, 9.667, 18.148], [7.196, 4.186, 15.615], [8.65, 6.685, 15.954], [7.187, 2.745, 14.516], [3.91, 0.23, 13.005], [8.061, 4.401, 19.737], [4.024, 0.218, 16.057], [7.865, 1.045, 14.721], [9.524, 7.94, 18.748], [9.8, 3.807, 13.734], [6.711, 0.207, 15.829], [10.482, 4.531, 15.215], [3.718, 6.19, 17.096], [5.494, 4.364, 16.346], [9.308, 0.805, 19.023], [1.268, 0.794, 16.709], [0.483, 5.71, 18.171], [7.082, 9.138, 16.712], [9.063, 2.389, 11.773], [3.46, 9.74, 14.62], [3.062, 2.483, 17.621], [8.9, 4.2, 16.427]]}, "structure_after_r2SCAN": {"cell_angstrom": [10.5, 10.5, 29.0], "elements": "O O Si O O Si O Si Si O O O Si O O O O O O O O O O Si O O O O O Si Si O Si Si O O O O Si O O O O Si Si O Si Si Si O O Si Si O Si O O O Si O O O Si O Si O O Si O O O Si O O Hf O O O Hf O Hf O O O O O O Hf O O Hf O O O O O Hf O Hf O Hf O Hf O Hf Hf O Hf Hf Hf O Hf O O Hf O O Hf O Hf O Hf O O O O O O O O Hf Hf O Hf O O O O Hf O Hf O O O O Ga Ga O O O O Nb Ga O O Ga O O Ga O O Ga O Nb O O", "tags": "1011100100000111101111000110011001011110001000101000001011010010000110101212212112111221121111211222112222122221212121221122122111121112222112121111111111111111111111", "positions_angstrom": [[6.55, 6.382, 10.617], [4.267, 9.809, 8.757], [3.07, 1.251, 12.023], [1.189, 3.4, 15.722], [10.034, 9.508, 11.991], [1.011, 0.326, 6.709], [6.202, 9.382, 6.836], [8.402, 9.726, 11.933], [4.406, 6.244, 7.178], [1.91, 1.123, 5.608], [3.037, 5.492, 7.569], [6.726, 3.792, 5.148], [10.164, 8.204, 6.597], [1.15, 6.472, 9.925], [7.848, 10.321, 13.318], [3.409, 2.762, 12.493], [8.006, 4.729, 11.951], [7.624, 4.59, 7.567], [1.825, 9.46, 10.39], [7.547, 8.428, 11.614], [9.403, 0.757, 15.54], [3.256, 1.021, 10.389], [8.337, 10.475, 7.827], [10.288, 6.881, 9.138], [7.386, 8.302, 8.875], [1.875, 3.992, 9.32], [0.025, 0.847, 10.212], [5.408, 3.419, 7.43], [9.9, 5.67, 8.132], [0.739, 10.334, 11.255], [6.596, 4.876, 11.198], [10.489, 1.35, 7.415], [3.357, 1.663, 6.135], [1.483, 4.996, 10.542], [8.288, 2.269, 6.495], [0.116, 4.461, 11.23], [3.838, 5.078, 14.052], [4.16, 8.049, 14.556], [7.614, 7.526, 10.277], [9.252, 4.658, 5.645], [2.946, 2.609, 7.416], [0.332, 9.541, 5.984], [2.701, 5.096, 11.606], [2.288, 4.052, 7.744], [7.985, 3.82, 6.176], [8.599, 2.178, 9.131], [9.066, 1.496, 10.489], [4.647, 9.438, 7.215], [2.806, 10.296, 9.34], [0.233, 6.815, 5.962], [1.908, 10.267, 7.934], [6.268, 4.406, 8.42], [8.918, 1.454, 7.733], [4.84, 5.424, 5.812], [1.423, 2.327, 16.856], [10.433, 8.205, 8.211], [1.52, 0.78, 12.327], [6.487, 3.882, 9.907], [7.622, 9.087, 7.49], [9.132, 6.988, 10.237], [4.16, 0.255, 6.362], [5.475, 5.844, 8.387], [9.416, 3.956, 12.193], [4.175, 7.852, 6.968], [10.364, 5.351, 6.6], [8.543, 8.26, 6.437], [1.026, 4.237, 6.743], [3.782, 4.374, 12.6], [5.315, 4.544, 12.084], [4.233, 2.712, 5.218], [8.045, 0.287, 10.782], [5.255, 3.833, 5.834], [10.169, 6.368, 15.398], [6.406, 0.673, 23.812], [6.691, 2.443, 19.773], [6.41, 4.172, 23.822], [1.155, 0.671, 23.812], [8.351, 2.283, 18.439], [2.451, 9.413, 23.443], [0.302, 8.946, 17.98], [6.91, 6.124, 19.836], [9.177, 2.421, 22.052], [5.256, 0.675, 20.162], [2.668, 4.256, 19.505], [7.781, 0.725, 20.382], [8.848, 7.673, 23.864], [6.455, 5.919, 21.86], [4.408, 4.176, 18.219], [5.285, 3.972, 20.185], [6.451, 9.423, 21.854], [1.385, 5.868, 19.736], [0.12, 0.614, 20.064], [2.639, 7.423, 19.609], [5.352, 7.846, 20.157], [6.456, 2.429, 21.858], [5.726, 7.717, 16.658], [9.37, 4.206, 18.39], [1.203, 5.917, 21.86], [2.453, 2.417, 23.446], [6.407, 7.674, 23.813], [6.724, 9.559, 19.869], [8.593, 8.58, 16.002], [7.703, 9.419, 23.438], [3.923, 9.415, 22.052], [-0.211, 0.671, 22.338], [7.704, 2.419, 23.442], [8.35, 6.477, 17.997], [7.704, 5.92, 23.445], [2.452, 5.915, 23.447], [-0.212, 7.67, 22.339], [3.597, 7.667, 23.87], [4.101, 0.656, 18.185], [3.601, 4.165, 23.872], [7.0, 5.952, 15.123], [5.038, 7.667, 22.342], [0.115, 7.673, 20.171], [3.926, 5.917, 22.059], [0.067, 9.681, 16.083], [1.155, 7.667, 23.815], [-0.208, 4.17, 22.342], [0.092, 4.085, 20.259], [1.597, 9.301, 19.578], [8.848, 0.667, 23.863], [9.175, 9.421, 22.047], [5.428, 5.891, 18.618], [3.596, 0.662, 23.865], [1.206, 2.427, 21.859], [1.538, 9.278, 14.834], [0.425, 2.719, 18.136], [3.082, 9.34, 18.2], [4.352, 7.698, 18.294], [5.042, 4.169, 22.346], [2.601, 0.772, 19.654], [1.587, 2.519, 19.794], [5.402, 2.345, 18.194], [3.928, 2.42, 22.059], [1.202, 9.418, 21.856], [8.851, 4.168, 23.866], [5.037, 0.667, 22.34], [7.92, 7.844, 20.126], [4.811, 6.196, 15.457], [1.159, 4.17, 23.82], [8.301, 9.653, 18.359], [9.176, 5.92, 22.056], [5.632, 9.643, 18.153], [7.087, 4.159, 15.617], [8.504, 6.697, 16.004], [7.148, 2.73, 14.508], [3.872, 0.209, 13.02], [7.84, 4.349, 19.729], [3.901, 0.124, 16.065], [7.78, 1.016, 14.744], [9.307, 7.939, 18.786], [9.81, 3.944, 13.71], [6.613, 0.22, 15.87], [10.381, 4.593, 15.268], [3.584, 6.166, 17.062], [5.413, 4.348, 16.404], [9.094, 0.745, 19.067], [1.176, 0.744, 16.683], [0.323, 5.594, 18.164], [6.926, 9.138, 16.748], [9.079, 2.412, 11.789], [3.371, 9.686, 14.596], [2.904, 2.455, 17.619], [8.786, 4.173, 16.434]]}, "run_times": ["melt and quench of 2 cells with the learned potential PET-MAD, 64 runs (166 atoms): 2,062 to 4,913 s each on 4 vCPUs (AMD EPYC, Intel Xeon).", "r²SCAN relaxation, 128 runs (166 atoms): 105 to 1,262 s each on 16 vCPUs (AMD EPYC, Intel Xeon).", "HSE06 single point, 4 runs (166 atoms): 441 to 734 s each on 16 vCPUs (AMD EPYC)."]}